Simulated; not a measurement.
{"formula": "CaMg6VO8", "space_group": "P4/mmm", "property": "magnetocrystalline anisotropy and orbital moments", "method": {"name": "r²SCAN with spin–orbit coupling, in the projected form, by second variation", "program": "dft", "known_error": "On insulators with first-row d³ or high-spin d⁵ ions in our tests, it missed the measured anisotropy by up to 0.35 meV per magnetic atom. On eight of those in the DFT code, second variation missed by up to 0.13 meV, which was half of that crystal's measured value, and gave the wrong sign for one with a tiny anisotropy. r²SCAN has no unique form for spins that can tilt. On 60 random magnets with small cells, in the DFT code but with older PAW data and coarser k-meshes, the spin–orbit part in its multicollinear form, which we trust less, differed from the projected form's by a median of 21%, and had the other sign for 6. In the projected form, second variation came within 10% of self-consistent runs for 56 of the 58 of those that had both."}, "notes": ["In the calculated order, spins are opposed in all of the V–V pairs at 4.33 Å and in none at 6.12 Å. The real crystal's pattern can be another.", "Spin–orbit coupling is added to the collinear state by second variation. In r²SCAN the spin moments within atomic spheres are V ±2.18 μB. This calculation leaves out the U, so its moments and gap differ from the ground state's. Without spin–orbit coupling, and on a rough k-mesh, the gap is about 1.8 eV.", "The anisotropy is for 0 K, and includes the dipolar energy. We haven't tested the orbital moments against measurements.", "The remaining notes are on the crystal's structure and ground state.", "In our tests on oxides, the gap in r²SCAN with a U missed measured ones by 0.5 eV on average, and was about as often too wide as too narrow.", "r²SCAN+U can choose the wrong magnetic order, or give one to a crystal that really has none."], "caution": "Some of these results are doubtful; see the notes after them.", "values": {"anisotropy_constant_MJ_per_m3": 0.0031, "anisotropy_energy_meV_per_magnetic_atom": 0.0031, "easy_axis": "c", "direction_is_clear_of_the_known_error": false, "orbital_moments_μB": {"spins along c": {"V": -0.021}, "spins along a": {"V": -0.023}}}, "structure": {"cell": {"a": 4.327, "c": 8.589}, "sites": [["Ca", "1a", 0, 0, 0], ["Mg", "1b", 0, 0, 0.5], ["Mg", "1d", 0.5, 0.5, 0.5], ["Mg", "4i", 0, 0.5, 0.2574], ["V", "1c", 0.5, 0.5, 0], ["O", "2e", 0, 0.5, 0.5], ["O", "2f", 0, 0.5, 0], ["O", "2g", 0, 0, 0.2651], ["O", "2h", 0.5, 0.5, 0.2552]], "relaxed_in": "r²SCAN+U (U = 1 eV on V)", "starting_structure": "a calculated one from the Materials Project"}, "ground_state": {"method": "r²SCAN+U", "program": "dft", "energy_above_hull_meV_per_atom": 77, "magnetic_order": "antiferromagnetic"}, "notes_on_the_results": {"notes": ["The easy axis comes out as c. Spins at right angles to it, along a, cost 0.0031 meV per magnetic atom more, so K = 0.0031 MJ/m³. K is less than semilocal functionals usually miss by in an insulator, so which direction is easier isn't settled.", "In meV per magnetic atom, the energy along a less that along c is made of −0.0080 from spin–orbit coupling in second variation and +0.0111 from the dipolar fields between the atoms (without a sample's shape). Half the change in each element's spin–orbit energy is Ca −0.0003, Mg −0.0001, V −0.0072, O −0.0004. That splits what two elements cause together equally between them, and would add up to the first part if second order were exact.", "Orbital moments are means over a site's atoms, projected on orthogonalised (Löwdin) atomic orbitals, in second variation, and positive where parallel to the atom's spin.", "The dipolar part is summed over the spin density of the run without spin–orbit coupling. It leaves out each atom's field on itself, taking an atom to be all the points that lie nearest to it. With touching spheres as the atoms, it would be +0.0117 meV per magnetic atom, in place of +0.0111.", "In its projected form, r²SCAN sees the spin density only along the direction that is being tested, so a tilt of the spins away from that direction has no exchange field.", "The finest k-mesh has 256 points, with a smearing of 0.05 eV. The directions are compared by their free energies at that smearing. The PAW data and the cutoff, of 594 eV, are the defaults of the DFT code.", "The remaining notes are on the crystal's structure and ground state.", "Learned potentials relaxed some other structures of this formula and put them higher, and DFT didn't calculate them, so one may still be lower.", "The lowest calculated mixture of competing phases rests on the fitted energy of V, with which that metal's compounds are usually off by 0.1 eV for each of its atoms, and seldom by over 0.3. Alloys and other metal-rich compounds of V are left out in r²SCAN+U, and one of them might lower the mixture."]}, "run_times": {"this_property": ["r²SCAN single point (32 atoms, 32 k-points, spin-polarised): 19 s on 4 vCPUs (Intel Xeon).", "NumPy and SciPy, dipolar sum over the spin density: 21 s on 4 vCPUs (Intel Xeon).", "r²SCAN single point with force-theorem magnetic anisotropy, continued from the converged state, 2 runs (32 atoms, 32 k-points, spin-polarised): 72 s and 3.6 min (256-point k-mesh for the non-self-consistent bands) on 4 vCPUs (Intel Xeon).", "Together these used 22 vCPU-minutes."]}}